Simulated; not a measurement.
{"formula": "Hf2TiSe6", "space_group": "C2/m", "property": "one free layer's structure and bands, and the energy to peel it off the crystal", "method": {"name": "r²SCAN+rVV10, with HSE06 for the gap that is marked so", "program": "dft", "known_error": "In our tests its exfoliation energies lay within the wide scatter of measurements for three crystals and 35% under the one measurement for a fourth, the gaps of 11 monolayers were on average a fifth narrower than tunnelling spectra give on a substrate (which itself narrows them), and the ionisation energies of three dichalcogenides were within 0.15 eV of the usual values on a substrate, so that with the narrow gaps their affinities came out 0.4 to 0.6 eV too large, while wide-gap BN's ionisation energy was 1.5 eV too small. Those tests were all without HSE06."}, "notes": ["Those differ slightly, which adds to the error of any difference between the runs, and can by itself fail a check.", "Here k is in the reciprocal vectors of the layer's cell.", "The layer's other figures leave out spin–orbit coupling.", "The shortest contact between the crystal's layers is Se–Se.", "The layer was relaxed with about 14 Å of vacuum between its images, keeping its symmetry, and wasn't tested for distortions or unstable vibrations. Its cell is converged to about 0.3% by its stress, with any steps made between relaxations in fixed cells.", "The space group and the ground state are the bulk crystal's, as are the sizes of the errors in the later notes, though their warnings about the method hold for the layer too.", "The remaining notes are on the crystal's structure and ground state.", "With spin–orbit coupling a gap in r²SCAN+rVV10 is usually too narrow, so it needn't be nearer the real one than the gap without."], "caution": "Some of these results are doubtful; see the notes after them.", "structure": {"free_layer": {"layer_group_in_its_standard_setting": "c2/m11", "cell": {"a": 3.692, "b": 9.759, "gamma": 100.9}, "columns": ["element", "x", "y", "height_Å"], "atoms": [["Hf", 0.665, 0.3301, -0.016], ["Hf", 0.335, 0.6699, 0.016], ["Ti", 0.0, 0.0, 0.0], ["Se", 0.2226, 0.4453, -1.582], ["Se", 0.8925, 0.7851, -1.536], ["Se", 0.5515, 0.103, -1.512], ["Se", 0.4485, 0.897, 1.512], ["Se", 0.1075, 0.2149, 1.536], ["Se", 0.7774, 0.5547, 1.582]], "relaxed_in": "r²SCAN+rVV10"}, "bulk_crystal": {"cell": {"a": 16.48, "b": 3.692, "c": 7.654, "beta": 105.94}, "sites": [["Hf", "4i", 0.3354, 0, 0.669], ["Ti", "2a", 0, 0, 0], ["Se", "4i", 0.1621, 0, 0.0808], ["Se", "4i", 0.1664, 0, 0.5824], ["Se", "4i", 0.5021, 0, 0.7652]], "relaxed_in": "r²SCAN+rVV10", "starting_structure": "a calculated one from the Alexandria database"}}, "values": {"exfoliation_energy_meV_per_Å2": 17.2, "exfoliation_energy_meV_per_atom": 68, "exfoliation_energy_from_a_better_stacking_meV_per_Å2": 19.6, "layer_band_gap_eV": 0.34, "layer_gap_is_direct": null, "layer_least_direct_gap_eV": 0.35, "layer_least_direct_gap_at": "Γ", "layer_band_gap_hse06_eV": 0.79, "layer_band_gap_with_spin_orbit_eV": 0.18, "layer_ionisation_energy_eV": 5.69, "layer_electron_affinity_eV": 5.35, "layer_magnetic_order": "none", "layer_thickness_between_outermost_nuclei_Å": 3.16, "layer_strain_when_freed_percent": 0.0, "layer_spacing_in_the_crystal_Å": 6.33, "shortest_contact_between_layers_Å": 3.83}, "ground_state": {"method": "r²SCAN+rVV10", "program": "dft", "energy_above_hull_meV_per_atom": 21, "magnetic_order": "none"}, "notes_on_the_results": {"notes": ["By an estimate from runs of rigid layers, the crystal would gain 2.4 meV/Å² by sliding its layers to another stacking.", "The layer's gap comes out indirect, with its valence top at Γ and its conduction bottom at k = (0, 0.5), but by under 0.1 eV, too little for the method to settle.", "In HSE06, by the DFT code, at the same positions and without spin–orbit coupling, the layer's gap is 0.79 eV, direct or nearly so. The crystal's gap in HSE06 is 0.59 eV.", "In the DFT code's r²SCAN+rVV10, the layer's gap is 0.18 eV with spin–orbit coupling and 0.34 eV without. The gaps alone don't show whether it has inverted the bands.", "The remaining notes are on the crystal's structure and ground state.", "In r²SCAN+rVV10, a gap as narrow as this crystal's is often half the real one, or less."]}, "run_times": {"this_property": ["r²SCAN+rVV10 single point, 9 runs (9 atoms, 216 k-points): 11 to 21 s each on 16 vCPUs (AMD EPYC), summing to 2.3 min.", "r²SCAN+rVV10 single point, 3 runs (9 atoms): from 13 s (20 k-points) to 24 s (36 k-points, cell with vacuum) on 4 vCPUs (AMD EPYC), summing to 61 s.", "r²SCAN+rVV10 relaxation in a fixed cell, 3 runs (9 atoms, 36 k-points, cell with vacuum): from 13 s (5 steps) to 19 s (4 steps) on 16 vCPUs (AMD EPYC), summing to 49 s.", "r²SCAN+rVV10 single point with band energies, 4 runs (9 atoms, 36 k-points, cell with vacuum): from 11 s (bands at 25 k-points) to 18 s (bands at 73 k-points) on 16 vCPUs (AMD EPYC), summing to 58 s.", "HSE06 single point with band energies (9 atoms, 20 k-points, bands at 3 k-points): 43 s on 32 vCPUs (AMD EPYC).", "HSE06 single point with band energies (9 atoms, 80 k-points, bands at 5 k-points): 40 s on 16 vCPUs (AMD EPYC).", "HSE06 single point (9 atoms, 20 k-points): 2.0 min on 32 vCPUs (AMD EPYC).", "HSE06 single point (9 atoms, 80 k-points): 1.9 min on 16 vCPUs (AMD EPYC).", "HSE06 single point (9 atoms, 80 k-points): 29 s on 16 vCPUs (AMD EPYC).", "r²SCAN+rVV10+SOC single point with band energies, 2 runs (9 atoms, 20 k-points): 17 s (bands at 10 k-points) and 34 s (with a search for the band edges over many further k-points) on 16 vCPUs (AMD EPYC).", "Together these used 3.6 vCPU-hours."]}}